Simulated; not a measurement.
{"property": "binding energies and charge levels of a defect pair", "host": "crystalline InGaZnO₄, with Ga and Zn ordered in rows", "formula": "InGaZnO4", "space_group": "P2/m", "defect": "Si on a site of Ga next to Zn on a site of Ga", "symbol": "Si_Ga–Zn_Ga", "method": "The defects' values and the gaps are calculated by DFT, and not measured. The main ones are the hybrid HSE06's, with PBE0's and r²SCAN's beside them where those were obtained. The program is the DFT code, a plane-wave PAW code, at 420 eV, with one mean-value k-point in each supercell. In every functional the cell is held at r²SCAN's lattice, and the host's sites and the distances between them are r²SCAN's. At each charge r²SCAN relaxed many starts in the small cell (sites, bonds made or broken, spins and random moves), and the best of those in the main cell. HSE06 then relaxed the best few at the charges that might be stable, with further starts where a carrier might settle on one atom. PBE0, whose gap is wider, relaxed HSE06's lowest states again. Charged cells have Kumagai and Oba's correction (Phys. Rev. B 89, 195205), by our own code, with the static permittivity. Band edges are the perfect crystal's in the same functional, a hybrid's from a coarse mesh plus r²SCAN's change to a fine one, and they aren't shifted to the measured gap. As a check of the size, r²SCAN's lowest structures were relaxed again in the large cell. There is no spin–orbit coupling, dispersion term or vibrational energy. Each run's spin is collinear and fixed. Open shells with no net spin were tried only on dangling bonds in a covalent crystal, or where some moments had turned over by themselves. Holes on separate anions were mostly tried only with parallel spins, so their net spin is undecided.", "known_error": "Against 60 measured levels of pairs, most of them in Si and none a deep one in an oxide, this method's HSE06 missed by 0.09 eV on average and by at most 0.42, so close levels or spins may be in the wrong order, and 14 of the 60 came out metastable or at or beyond a band's edge. Against 18 measured binding energies HSE06 missed by 0.21 eV on average and by at most 0.74, nearly always binding too strongly. Other functionals' values weren't checked against measurements. Levels in wide-gap oxides and nitrides are probably less sure, since they move with the share of exact exchange. The large cell moved about 95% of r²SCAN's levels and bindings by 0.09 eV or less, though it tends to move a layered host's further. Searching 61 defects again, with three times the random moves, found a lower state in HSE06 for 5 of them, by 0.2 to 0.5 eV, and at 7 of 183 stable charges.", "definitions": "The two parts are nearest neighbours of their kinds of site, and an interstitial lies beside its partner or on an atom beside it. A binding energy is the separate parts' energy less the pair's, so it's positive where they attract. At a fixed charge the parts share it in the cheapest way that their counted states allow, which may leave a hole (h⁺) or an electron (e⁻) to the crystal. At a given Fermi level each has its own stable charge, and electrons come and go at that level. A neutral defect is the lowest of its neutral state and its charged ones with their carriers given to the crystal, at the band's edge or self-trapped. Each charge has the lowest sites, shape and spin that were found for it, so a level may join states on unlike sites. Levels are thermodynamic. Stable charges, structures and unlabelled values are HSE06's. A level at or just beyond an edge is of a localised state, and may lie inside the real gap, above all where HSE06's is too narrow. Another functional's values are for the same charges, from its own valence band, and may lie outside its own gap. They're left out where no such state was obtained in it, or its lowest isn't counted. A state isn't counted if a carrier has over 30% of its weight spread on the far half of the atoms, so shallow, hydrogen-like levels are missing, and such a donor or acceptor shows as charged across the gap. Nor is one in which the host breaks down at an extreme charge, by joining its anions with more holes than the parts bring or by further atoms leaving their sites, though most that have a milder charge's shape do count, as do most pairs with v_O at +2. Such states weren't searched in full. A state's energy is its cell's less the perfect cell's, with its electrons exchanged at the valence band's top and no reservoir for its atoms. Its nearest atoms are in Å from its middle. An atom's moment is the spin in its share of the cell, which can be a neighbour's dangling bond's. A small v is a vacancy.", "notes_with_values_in_HSE06_unless_they_name_another_method": [], "band_gap_eV": {"HSE06": 2.98, "PBE0": 3.68, "r2SCAN": 1.78}, "binding_energies": {"at_fixed_charge": [{"reaction": "Si_Ga(+1) + Zn_Ga(0) → Si_Ga–Zn_Ga(+1)", "binding_eV": {"HSE06": 0.25, "PBE0": 0.25, "r2SCAN": 0.27, "r2SCAN_in_the_large_cell": 0.29}}, {"reaction": "Si_Ga(+1) + Zn_Ga(-1) → Si_Ga–Zn_Ga(0)", "binding_eV": {"HSE06": 0.57, "PBE0": 0.57, "r2SCAN": 0.56, "r2SCAN_in_the_large_cell": 0.55}}], "by_fermi_level_in_HSE06": [{"fermi_level": "the valence band's top", "reaction": "Si_Ga(+1) + Zn_Ga(+1) + e⁻ → Si_Ga–Zn_Ga(+1)", "binding_eV": {"HSE06": 0.2}}, {"fermi_level": "mid-gap", "reaction": "Si_Ga(+1) + Zn_Ga(-1) → Si_Ga–Zn_Ga(0)", "binding_eV": {"HSE06": 0.57}}, {"fermi_level": "the conduction band's bottom", "reaction": "Si_Ga(+1) + Zn_Ga(-1) → Si_Ga–Zn_Ga(0)", "binding_eV": {"HSE06": 0.57}}], "between_neutral_defects_in_HSE06": {"binding_eV": {"HSE06": 2.94}, "with_their_carriers_in_the_crystal": ["Si_Ga(+1)"]}, "further_apart_in_r2SCAN": {"charge": 0, "about": "Some pairings beyond nearest neighbours, on the nearest pair's kinds of site, each relaxed once at its spin, with no search. A negative energy means that it's bound more strongly.", "pairings": [{"sites_apart_Å": 4.51, "energy_above_the_nearest_pair_eV": {"r2SCAN": 0.13}}, {"sites_apart_Å": 4.61, "energy_above_the_nearest_pair_eV": {"r2SCAN": 0.2}}]}}, "stable_charges_in_HSE06": [1, 0], "charge_transition_levels": [{"transition": "(+1/0)", "above_valence_band_eV": {"HSE06": 0.3, "PBE0": 0.68, "r2SCAN": -0.07, "r2SCAN_in_the_large_cell": -0.06}, "below_conduction_band_in_HSE06_eV": 2.69}], "parts_alone": {"Si_Ga": {"stable_charges_in_HSE06": [1], "charge_transition_levels": []}, "Zn_Ga": {"stable_charges_in_HSE06": [1, 0, -1], "charge_transition_levels": [{"transition": "(+1/0)", "above_valence_band_eV": {"HSE06": 0.05, "PBE0": 0.43, "r2SCAN": -0.11}, "below_conduction_band_in_HSE06_eV": 2.93}, {"transition": "(0/-1)", "above_valence_band_eV": {"HSE06": 0.61, "PBE0": 1.0, "r2SCAN": 0.21, "r2SCAN_in_the_large_cell": 0.2}, "below_conduction_band_in_HSE06_eV": 2.37}]}}, "states": [{"method": "HSE06", "charge": 2, "stable_for_fermi_levels_eV": null, "net_spin_μB": 2, "structure": "One Zn lies on a 5-fold site of Ga, with 5 O at 1.98 to 2.15 Å. One Si lies 0.32 Å from a 5-fold site of Ga, with 4 O at 1.64 to 1.67 Å. Those two atoms are 3.18 Å apart. Its largest moments, in μB, are 0.85 on O and 0.78 on O.", "energy_eV": {"HSE06": 3610.155}, "of_which_Kumagai_Oba_correction_eV": 0.424}, {"method": "HSE06", "charge": 1, "stable_for_fermi_levels_eV": [0.0, 0.3], "net_spin_μB": 1, "structure": "One Si lies 0.31 Å from a 5-fold site of Ga, with 4 O at 1.64 to 1.67 Å. One Zn lies on a 5-fold site of Ga, with 5 O at 1.95 to 2.17 Å. Those two atoms are 3.19 Å apart. Its largest moments, in μB, are 0.79 on O.", "energy_eV": {"HSE06": 3610.068}, "of_which_Kumagai_Oba_correction_eV": 0.07, "nearest_atoms": ["Si 0.76 -1.39 0.13", "Zn -0.76 1.39 -0.13", "O -0.63 -0.66 -0.31", "O 2.12 -0.57 -0.26", "O 0.82 -3.01 -0.27", "O 0.73 -1.38 1.81", "O 0.81 2.47 -0.55", "O -0.93 1.48 1.85", "O -2.58 2.54 -0.30", "O -0.92 1.48 -2.30", "O 0.81 -1.33 -2.58", "Ga 0.72 2.41 -2.57"], "next_state_found": {"method": "HSE06", "higher_by_eV": {"HSE06": 0.1}, "net_spin_μB": 1, "structure": "One Si lies on a 5-fold site of Ga, with 4 O at 1.64 to 1.67 Å. One Zn lies on a 5-fold site of Ga, with 5 O at 1.94 to 2.47 Å. Those two atoms are 3.27 Å apart. Its largest moments, in μB, are 0.73 on O and 0.12 on O."}}, {"method": "HSE06", "charge": 0, "stable_for_fermi_levels_eV": [0.3, 2.98], "net_spin_μB": 0, "structure": "One Si lies 0.30 Å from a 5-fold site of Ga, with 4 O at 1.63 to 1.67 Å. One Zn lies on a 5-fold site of Ga, with 5 O at 1.98 to 2.23 Å. Those two atoms are 3.30 Å apart.", "energy_eV": {"HSE06": 3610.364}, "of_which_Kumagai_Oba_correction_eV": 0, "nearest_atoms": ["Si 0.81 -1.43 0.14", "Zn -0.81 1.43 -0.14", "O -0.57 -0.69 -0.31", "O 2.19 -0.62 -0.24", "O 0.88 -3.05 -0.25", "O 0.79 -1.43 1.81", "O 0.85 2.41 -0.54", "O -2.52 2.46 -0.40", "O -0.85 1.42 1.88", "O -0.80 1.41 -2.37", "O 0.88 -1.40 -2.56"], "next_state_found": {"method": "HSE06", "higher_by_eV": {"HSE06": 0.19}, "net_spin_μB": 0, "structure": "One Si lies on a 5-fold site of Ga, with 5 O at 1.66 to 1.89 Å. One Zn lies on a 5-fold site of Ga, with 5 O at 1.98 to 2.49 Å. Those two atoms are 3.14 Å apart."}}], "search": {"charges_tried": [-2, -1, 0, 1, 2], "r2SCAN_relaxations_in_the_small_cell": 262, "r2SCAN_relaxations_in_the_main_cell": 15, "HSE06_relaxations": 12}, "host_crystal": {"lattice": "relaxed in r²SCAN", "primitive_cell_Å": ["6.6339 0.0247 0.0277", "-1.6478 2.8541 0.0000", "1.6985 0.9806 8.6079"], "atoms_Å": ["Ga 1.6543 2.8578 0.0470", "In 1.6927 2.8800 5.5759", "Ga 0.0327 1.9216 2.4968", "O 1.6350 2.8467 2.2002", "O 0.0520 1.9327 0.3436", "O 6.6606 1.9428 4.4664", "O 5.0066 0.9878 6.7130", "Zn 1.6929 0.9774 8.5639", "In 5.0097 2.8923 5.5897", "Zn 3.3403 1.9285 2.5878", "O 5.0529 2.9173 2.3209", "O 3.2680 1.8868 0.2505", "O 3.3670 1.9440 4.5695", "O 1.6662 0.9620 6.5822"], "static_permittivity_in_r2SCAN_xx_yy_zz": [9.2, 9.1, 17.2], "supercells": {"small": {"atoms": 84, "nearest_image_Å": 9.9}, "main": {"atoms": 168, "nearest_image_Å": 13.2, "matrix": [[-2, -3, 1], [0, 3, -1], [-1, -3, -1]], "k_point": [0.147, 0.187, -0.292]}, "large": {"atoms": 336, "nearest_image_Å": 17.3}}}, "run_times": ["search of many r²SCAN relaxations, four at a time, in the small cell, 8 runs (84 atoms): 941 to 1,673 s each on 16 vCPUs (AMD EPYC).", "r²SCAN relaxation, in the main cell, 18 runs: 81 to 363 s each on 8 vCPUs (AMD EPYC).", "HSE06 band edges, in the primitive cell (14 atoms): 20 s on 32 vCPUs (AMD EPYC).", "r²SCAN band edges, in the primitive cell, 2 runs (14 atoms): 8 to 75 s each on 32 vCPUs (AMD EPYC).", "HSE06 relaxation, in the main cell, 13 runs: 7 to 36 s each on one H100.", "r²SCAN relaxation, in the large cell: 64 s on 32 vCPUs (AMD EPYC).", "r²SCAN relaxation, in the large cell, 3 runs: 7 to 12 s each on one H100.", "PBE0 relaxation, in the main cell, 4 runs: 6 to 17 s each on one H100.", "PBE0 band edges, in the primitive cell (14 atoms): 19 s on 32 vCPUs (AMD EPYC)."]}